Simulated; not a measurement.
{"formula": "TaMoAu", "space_group": "P2_1/m", "property": "Bader charges", "method": {"name": "r²SCAN, with Bader's analysis of the density", "program": "our DFT code", "known_error": "In our tests on over 100 crystals, our DFT code's and VASP's mean charges of an element differed by 0.01 e in the median, and by about 0.3 e at most, in perchlorates, where our DFT code's match a calculation with all the electrons."}, "notes": ["A Bader charge is not an oxidation state: in a salt it's usually smaller, and in an alloy it also counts how the atoms share the space.", "Our own script averages the atoms' charges, and gives any maximum of the density on a bond between two like atoms of a non-metal or metalloid to those atoms.", "Electrons between the atoms, as in an electride, count as an atom's unless the density has a maximum there.", "The values leave out spin–orbit coupling."], "values": {"mean_charges_e": {"Ta": 1.02, "Mo": -0.18, "Au": -0.85}, "mean_basin_volumes_Å3": {"Ta": 14.6, "Mo": 17.0, "Au": 19.1}}, "structure": {"cell": {"a": 3.308, "b": 3.311, "c": 9.253, "beta": 90.96}, "sites": [["Ta", "2e", 0.2378, 0.25, 0.2486], ["Mo", "2e", 0.2403, 0.25, 0.9175], ["Au", "2e", 0.2541, 0.25, 0.5867]], "relaxed_in": "r²SCAN", "starting_structure": "a calculated one from the Alexandria database"}, "ground_state": {"method": "r²SCAN", "program": "our DFT code", "energy_above_hull_meV_per_atom": 66, "magnetic_order": "none"}, "run_times": {"this_property": ["Our DFT code, r²SCAN single point with Bader charges (6 atoms, 864 k-points): 57 s on 4 vCPUs (Intel Xeon)."]}}